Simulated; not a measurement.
{"formula": "Ac3AuSiS7", "space_group": "P6_3", "property": "Mössbauer parameters", "of": {"nucleus": "197Au"}, "method": {"name": "r²SCAN+rVV10", "program": "dft", "known_error": "Those of linear gold(I) were 11 to 38% too small, and those of square-planar gold(III) up to 1.9 mm/s off, most of all where the measured one is near zero."}, "notes": ["Spin–orbit coupling is left out, which can move the gradients at and beside Au. In our tests it moved some heavy elements' by next to nothing, and Bi's in Bi₂Se₃ by over half.", "The remaining notes are on the crystal's structure and ground state.", "The gap in r²SCAN+rVV10 is typically 20 to 30% too narrow, by our tests.", "With spin–orbit coupling a gap in r²SCAN+rVV10 is usually too narrow, so it needn't be nearer the real one than the gap without."], "values": {"sites": {"Au": {"isomer_shift_mm_per_s": null, "quadrupole_splitting_mm_per_s": 3.79, "Vzz_1e21_V_per_m2": 35.7, "asymmetry": 0, "Vzz_axis": "along c"}}}, "structure": {"cell": {"a": 10.696, "c": 5.95}, "sites": [["Au", "2a", 0, 0, 0], ["Ac", "6c", 0.1198, 0.3588, 0.0175], ["Si", "2b", "1/3", "2/3", 0.6013], ["S", "2b", "1/3", "2/3", 0.2465], ["S", "6c", 0.0845, 0.2596, 0.5094], ["S", "6c", 0.1226, 0.594, 0.7361]], "relaxed_in": "r²SCAN+rVV10", "starting_structure": "a guess, made by putting other elements into another crystal's structure, and relaxing or resizing it with learned potentials"}, "ground_state": {"method": "r²SCAN+rVV10", "program": "dft", "energy_above_hull_meV_per_atom": 0, "magnetic_order": "none"}, "notes_on_the_results": {"notes": ["The parameters are for atoms at rest. Velocities are for the γ ray of 77.3 keV. The splitting has the sign of eQVzz, for the ground level's tabulated quadrupole moment Q of +547 mb (Stone, IAEA, INDC(NDS)-0833, 2021).", "At Au the isomer shift comes out as −0.11 mm/s.", "By Löwdin's projections in the DFT code, Au's d orbitals hold 9.65 electrons, and dxy + dx²−y² − (dxz + dyz)/2 − dz² is −0.09, with z along the axis of Vzz. These counts move charge from anions to cations, so they compare only between sites with like neighbours, and to about 0.03 electron. A positive imbalance makes Vzz more positive, but uneven p orbitals, which aren't counted, often outweigh it.", "The isomer shift is against a source in Pt, from the density at the nucleus by a straight line that is fitted to the measured shifts of 12 sites. It misses those by nearly a fifth of their range, so the shift isn't given as a value."]}, "run_times": {"this_property": ["r²SCAN+rVV10 single point with electric field gradients (24 atoms, 112 k-points): 93 s on 4 vCPUs (Intel Xeon).", "r²SCAN+rVV10 single point (24 atoms, 112 k-points): 55 s on 16 vCPUs (Intel Xeon).", "Together these used 21 vCPU-minutes."]}}